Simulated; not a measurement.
{"formula": "Th3Ni2B2C3", "space_group": "I4/mmm", "property": "relaxed structure and formation energy", "method": {"name": "r²SCAN", "program": "our DFT code", "known_error": "On alloys and other crystals with few anions or none in our tests, it missed measured formation enthalpies by 0.05 eV per atom and volumes by 1.5% on average. Its competing phases and elements may have used any of our builds. Put on one zero, their energies agreed within 0.13 meV per atom in nine of ten, but about one magnetic run in fifty ended in another state."}, "notes": ["A learned potential took the relaxation's first steps, and DFT finished it. No distortion of lower symmetry was looked for, except any that an order of spins or orbitals brings, so the crystal may be unstable against one.", "The values with spin–orbit coupling rest on a further run, with no atom moved. All the others leave it out. In our tests on ThN and ThTe, the coupling raised the formation energy by 0.01 eV per atom in our DFT code, but by 0.06 and 0.03 in VASP.", "The hull is built from a list of measured and predicted phases of these elements, in the same method. Most of those were relaxed by a learned potential and then loosely by DFT, which in a few left the potential's cell as it was.", "In our tests the cohesive energies of 22 transition metals missed by 0.4 eV per atom on average, and a compound carries its elements' errors in proportion.", "In our tests the cohesive energies of Th to Cm missed by up to 1 eV per atom.", "The states at the Fermi level are averaged over about 0.1 eV.", "A label such as Th1 counts that element's sites, in the structure's order.", "Our list of phases has no other structure of this formula, so none was compared.", "Thorium has no stable isotope, so this crystal is radioactive."], "values": {"formation_energy_eV_per_atom": -0.536, "energy_above_hull_meV_per_atom": 7, "cohesive_energy_eV_per_atom": 6.77, "band_gap_eV": 0.0, "states_at_fermi_level_per_eV_per_atom": 0.44, "unenhanced_sommerfeld_coefficient_mJ_per_K2_per_mol_of_atoms": 1.03, "density_g_per_cm3": 10.01, "volume_Å3_per_atom": 14.45, "magnetic_order": "none", "formation_energy_with_spin_orbit_eV_per_atom": -0.54, "band_gap_with_spin_orbit_eV": 0.0, "states_at_fermi_level_with_spin_orbit_per_eV_per_atom": 0.39, "dimensions_of_bonding": 3, "is_polar": false, "nearest_neighbours_Å": {"B–C": 1.54, "Ni–B": 2.13, "Th–C": 2.55}, "neighbours": {"Th1": "6 C (2 at 2.55 and 4 at 2.67 Å) and 12 Th (4 at 3.78 and 8 at 3.79 Å) [ThC₆ octahedron]", "Th2": "5 C (4 at 2.67 and 1 at 2.69 Å), 5 B (4 at 3.01 and 1 at 3.35 Å), 4 Ni at 3.03 Å and 8 Th (4 at 3.78 and 4 at 3.79 Å)", "Ni": "4 B at 2.13 Å, 4 Ni at 2.67 Å and 4 Th at 3.03 Å [NiB₄ tetrahedron, angles 102 to 125°]", "B": "1 C at 1.54 Å and 4 Ni at 2.13 Å", "C1": "6 Th (4 at 2.67 and 2 at 2.69 Å)", "C2": "1 B at 1.54 Å and 5 Th (1 at 2.55 and 4 at 2.67 Å)"}, "lowest_mixture_of_other_formulas": [{"formula": "ThNiBC", "space_group": "P4/nmm", "share_of_atoms": 0.6, "formation_energy_eV_per_atom": -0.567, "structure_is_from": "OQMD"}, {"formula": "Th2NiC2", "space_group": "I4/mmm", "share_of_atoms": 0.25, "formation_energy_eV_per_atom": -0.464, "structure_is_from": "the Materials Project"}, {"formula": "ThBC", "space_group": "P4_122", "share_of_atoms": 0.15, "formation_energy_eV_per_atom": -0.58, "structure_is_from": "the Materials Project"}], "energy_above_that_mixture_meV_per_atom": 7}, "structure": {"cell": {"a": 3.776, "c": 20.26}, "sites": [["Th", "2a", 0, 0, 0], ["Th", "4e", 0, 0, 0.3671], ["Ni", "4d", 0, 0.5, 0.25], ["B", "4e", 0, 0, 0.2016], ["C", "2b", 0, 0, 0.5], ["C", "4e", 0, 0, 0.1258]], "relaxed_in": "r²SCAN", "before_relaxation": {"source": "a calculated one, made by putting other elements into a structure from the Materials Project or the Crystallography Open Database and relaxing it with the learned potential PET-OMat", "space_group": "I4/mmm", "cell": {"a": 3.769, "c": 20.374}, "sites": [["Th", "2a", 0, 0, 0], ["Th", "4e", 0, 0, 0.3694], ["Ni", "4d", 0, 0.5, 0.25], ["B", "4e", 0, 0, 0.1998], ["C", "2b", 0, 0, 0.5], ["C", "4e", 0, 0, 0.1248]]}}, "notes_on_the_results": {"notes": ["Through its 6 C, Th1 shares edges with 12 Th, and corners with 4 Th (Th–C–Th 180°). Through its 5 C, Th2 shares edges with 8 Th, and corners with 5 Th (Th–C–Th 174 to 180°). That count leaves out Ni and B.", "The formation energy is relative to fcc Th, ferromagnetic fcc Ni, α-rhombohedral B and graphite.", "No lower state came from starting with parallel or opposed spins. The first, coarse run had moments, which died in the relaxation."]}, "run_times": {"relaxation_and_ground_state": ["The learned potential PET-OMat, first guess at the structure, which DFT may not use (10 atoms): 8 s on 4 vCPUs (Intel Xeon).", "Our DFT code, r²SCAN single point, 10 runs: from 8 s (10 atoms, 392 k-points, light settings) to 30 s (20 atoms, 128 k-points, spin-polarised, light settings) on 4 vCPUs, summing to 3.0 min.", "Our DFT code, r²SCAN single point (20 atoms, 196 k-points, spin-polarised, light settings): 26 s on 16 vCPUs (AMD EPYC).", "Our DFT code, r²SCAN relaxation (10 atoms, 256 k-points, spin-polarised, 5 steps): 29 s on 4 vCPUs (Intel Xeon 6975P-C).", "Our DFT code, r²SCAN relaxation (10 atoms, 256 k-points, spin-polarised, 5 steps): 13 s on 16 vCPUs (AMD EPYC).", "Our DFT code, r²SCAN single point with band energies (10 atoms, 324 k-points, bands at 157 k-points): 25 s on 4 vCPUs (Intel Xeon Platinum 8488C).", "Our DFT code, r²SCAN single point with density of states (10 atoms, 144 k-points, 1,152-point k-mesh for the density of states): 9 s on 4 vCPUs (AMD EPYC 9R45).", "Our DFT code, r²SCAN+SOC single point with density of states (10 atoms, 144 k-points, 1,152-point k-mesh for the density of states): 4 s on one H100 GPU.", "Together these used 27 vCPU-minutes and 4 s of an H100."]}}